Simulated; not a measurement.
{"formula": "Pt8InGa2", "space_group": "C2/m", "property": "orbital make-up of the electronic states", "method": {"name": "r²SCAN, with Löwdin's projections of the states", "program": "our DFT code", "known_error": "In our tests on 61 crystals, our DFT code and VASP agreed within 0.05 eV on a centre and 1 point on a share nine times in ten, but another choice of orbitals often changes a share by 10 to 60% of itself, and typically moves a centre by 0.1 eV, or by 0.3 for an early metal's d and 0.7 for a metal's p."}, "notes": ["Our DFT code projects the states on free atoms' orbitals, made orthogonal by Löwdin's method, and our own script averages over energy, so counts and shares are approximate.", "A shell's centre is the mean energy of the middle 80% of its filled states, over all its element's atoms, and its marks are the means around their 10% and 90% points. Its count includes its share of the bonds, so a formally empty shell has one too.", "Energies are from the Fermi level, and states are counted down to −12 eV, or −17 for In 5s, In 5p, Ga 4s and Ga 4p. A shell may have gaps between its marks, so its centre is a mean and needn't be a level. Weight in a distant band can pull a mark far out, and the centre too.", "Densities of states are of both spins, and are converged to about 5%, except beside narrow peaks and in dips. Those at the Fermi level are averaged over about 0.1 eV, so beside a steep edge they take in its tail.", "The rest of the states lies in shells that aren't named, such as most elements' outer s, or in no orbital, as between the atoms. Most metals' empty p shells aren't projected on, so their neighbours' counts and shares take in part of that weight.", "These states are calculated without spin–orbit coupling, which would split In 5p and Pt 5d."], "values": {"filled_shells": {"Pt 5d": {"electrons_per_atom": 9.0, "centre_eV": -3.26, "lower_mark_eV": -5.7, "upper_mark_eV": -1.0}, "In 5s": {"electrons_per_atom": 1.1, "centre_eV": -6.89, "lower_mark_eV": -8.9, "upper_mark_eV": -2.1}, "In 5p": {"electrons_per_atom": 2.2, "centre_eV": -4.41, "lower_mark_eV": -7.4, "upper_mark_eV": -1.2}, "Ga 4s": {"electrons_per_atom": 1.1, "centre_eV": -7.82, "lower_mark_eV": -10.0, "upper_mark_eV": -2.7}, "Ga 4p": {"electrons_per_atom": 2.2, "centre_eV": -4.77, "lower_mark_eV": -7.9, "upper_mark_eV": -1.4}}, "states_at_the_fermi_level_per_eV_per_atom": 0.57, "mean_states_per_eV_per_atom_in_ranges_from_the_fermi_level": {"−1.5 to 0 eV": 0.92, "−0.3 to 0 eV": 0.71, "0 to 0.3 eV": 0.46, "0 to 1.5 eV": 0.36}, "shares_at_the_fermi_level_percent": {"Pt 5d": 77, "Ga 4p": 7, "In 5p": 4, "Ga 4s": 2, "In 5s": 1, "the rest": 10}, "states_at_the_fermi_level_per_eV_per_atom_of_its_element": {"Pt 5d": 0.6, "In 5s": 0.056, "In 5p": 0.23, "Ga 4s": 0.075, "Ga 4p": 0.2}}, "structure": {"cell": {"a": 14.319, "b": 3.965, "c": 6.38, "beta": 108.71}, "sites": [["Pt", "4i", 0.0957, 0, 0.4729], ["Pt", "4i", 0.1781, 0, 0.934], ["Pt", "4i", 0.3413, 0, 0.7576], ["Pt", "4i", 0.4577, 0, 0.2714], ["In", "2a", 0, 0, 0], ["Ga", "4i", 0.2854, 0, 0.3354]], "relaxed_in": "r²SCAN", "starting_structure": "a calculated one from the Alexandria database"}, "ground_state": {"method": "r²SCAN", "program": "our DFT code", "energy_above_hull_meV_per_atom": 80, "magnetic_order": "none"}, "notes_on_the_results": {"notes": ["Within 1.5 eV of the Fermi level the density of states, per eV and atom and averaged over about 0.1 eV, is highest (1.30) at −1.40 eV. Within 1.5 eV of the Fermi level it is lowest (0.25) at the upper end of that range."]}, "run_times": {"this_property": ["Our DFT code, r²SCAN single point with density of states (11 atoms, 486 k-points, 3,179-point k-mesh for the density of states): 53 s on 16 vCPUs (AMD EPYC)."]}}